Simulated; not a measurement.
{"material": "amorphous SiO₂/largely crystalline HfO₂ with an oxide layer of 75% Yb and 25% Be", "family": "dipole layers between amorphous silica and largely crystalline hafnia", "design": {"dopant": "Be", "codopant": "Yb", "share": 75}, "added_cations_1e14_per_cm2": {"Be": 1.81, "Yb": 5.44}, "method": "Learned potentials made this structure. NEP89 quenched the two films, and PET-MAD relaxed them, and then, with every mass set to 25 u, melted the middle of the stack at 5000 K, held it at 3200 K for 4.5 ps, cooled it to 1400 K in 9 ps and then to 100 K, and relaxed it. r²SCAN in VASP at 420 eV (PAW, Γ point, dipole correction) then relaxed it for up to 12 steps, towards 0.12 eV/Å. Atoms tagged 0 stayed where the potentials put them, and those tagged 2 moved as one body. A threshold shift is the vacuum step of a blank, which is the same stack with a layer of HfO₂, less this stack's. The learned potential is poor for open 4f shells, so it melted Lu in place of Yb, and only the DFT relaxation tells the two apart. There Yb is trivalent, with its 4f electrons held in the core, so their levels are left out of the gap. Our DFT code has no PAW file of Eu, Gd or Yb with 4f in the core, so VASP calculated these cells. The undoped ones are our DFT code's.", "check_against_measurements": "This method missed its check: for six elements, differences between mean shifts were 0.32 V off, where 0.25 was allowed and predicting no change gives 0.44. That supports a large change's direction, and not its size. The other quantities are unchecked. No measured shift was compared for Be. No measured shift was compared for Yb.", "limits": "There is no silicon channel, gate metal or fixed charge, and the layer was put at the interface by hand. The potentials have no explicit long-range electrostatics. PET-MAD's energies favour large dipoles more than r²SCAN's do, so it probably exaggerates differences between layers. The slab's free faces can set its gap. The melt's height is fixed by an assumed volume for each oxide, which the added thickness mostly repeats.", "note": "This is one small glass. Its step scatters from glass to glass by 0.6 to 1.2 V, depending on the layer, so only the mean of many is a prediction. A state's shares are of its weight inside VASP's PAW spheres, and another division would give other shares.", "zero_of_the_shifts": "The blank only adds HfO₂ to HfO₂, which should shift nothing, yet its vacuum step lies 0.26 ± 0.05 V from that of the stack with no layer, for an unknown cause. So the zero of these shifts is unsure by about that much, and those from the blank were mostly more negative than the measured ones.", "threshold_shift_of_all_cells_V": {"mean": -0.31, "standard_error": 0.082, "cells": 125, "mean_from_the_stack_with_no_layer": -0.051}, "r2SCAN": {"vacuum_step_hafnia_less_silica_eV": -1.385, "slab_gap_eV": 4.179, "highest_filled_state_shares": {"O": 0.92, "Si": 0.0, "Hf": 0.07, "Yb": 0.01, "Be": 0.0}, "lowest_empty_state_shares": {"O": 0.14, "Si": 0.0, "Hf": 0.86, "Yb": 0.0, "Be": 0.0}, "threshold_shift_V": -0.559, "largest_force_left_eV_per_angstrom": 0.363, "dopants": {"Be": {"effective_coordination_number": 3.46, "oxygen_bond_angstrom": 1.587, "share_of_its_oxygens_on_Si": 0.57, "share_of_its_oxygens_on_Hf": 0.57}, "Yb": {"effective_coordination_number": 5.27, "oxygen_bond_angstrom": 2.215, "share_of_its_oxygens_on_Si": 0.48, "share_of_its_oxygens_on_Hf": 0.56}}, "Si_O_Si_bridges": 41, "oxygens_on_one_Si": 13, "O_O_bonds": 0}, "structure_from_the_learned_potentials": {"cell_angstrom": [10.5, 10.5, 29.0], "elements": "O O O O O Si Si O Si Si Si Si O O O O O O Si O O O Si O Si Si O Si Si O O O O O O Si O O O O Si O O O O Si Si Si O O O Si Si Si O O O O O O O Si O O O Si O O Si Si O O Hf Hf O Hf Hf O Hf O O O O O Hf O O O O Hf O O Hf Hf Hf Hf Hf O Hf O O Hf Hf O O O O O O O O Hf O O Hf O Hf O O O O O Hf O O Hf O O O O O Hf O O O O Hf O Hf O O O Hf O Yb O O O O Yb Yb O O O O O Be Yb Yb O Be Yb O", "tags": "1110001010101101001111000100110001011100111010110101001111011100011100002121211222111211111221211111222121112222222222212111111221222111211212221111111111111111111", "positions_angstrom": [[7.394, 0.242, 10.424], [1.332, 7.89, 9.924], [0.074, 9.646, 13.418], [3.056, 2.138, 5.433], [9.836, 2.84, 7.725], [6.588, 8.017, 8.682], [9.442, 5.326, 11.985], [6.633, 6.939, 7.478], [2.864, 8.216, 9.505], [5.746, 5.693, 6.99], [4.949, 3.85, 11.191], [9.728, 3.36, 6.171], [9.708, 9.743, 10.638], [7.306, 4.17, 17.937], [7.892, 8.933, 8.528], [1.419, 3.125, 12.237], [4.562, 0.267, 6.6], [6.863, 2.815, 7.666], [5.077, 6.918, 11.082], [1.736, 5.465, 10.953], [6.322, 1.433, 12.761], [6.341, 7.342, 10.134], [1.737, 2.535, 6.266], [1.404, 1.349, 7.342], [3.181, 6.99, 6.846], [0.721, 6.389, 10.069], [0.522, 5.616, 8.675], [4.098, 9.515, 7.467], [9.776, 10.298, 12.188], [4.151, 8.614, 14.266], [2.936, 9.624, 8.618], [5.341, 8.984, 8.356], [10.031, 4.957, 6.296], [9.966, 1.405, 12.146], [1.696, 6.51, 6.444], [0.084, 2.578, 11.261], [3.85, 7.976, 10.783], [1.667, 7.6, 14.297], [3.284, 7.019, 8.48], [5.412, 4.876, 8.351], [5.573, 8.386, 13.564], [0.515, 1.942, 9.837], [4.637, 5.392, 10.808], [1.871, 3.975, 7.035], [3.643, 2.878, 11.274], [6.883, 3.196, 6.071], [1.642, 4.887, 12.461], [2.873, 2.119, 12.468], [3.531, 8.483, 6.344], [2.933, 5.104, 13.309], [0.426, 2.668, 5.311], [0.88, 7.78, 15.71], [5.512, 3.273, 8.466], [0.095, 1.511, 8.298], [9.812, 6.455, 10.852], [5.71, 3.873, 12.586], [0.196, 5.281, 13.064], [9.626, 3.858, 11.199], [6.562, 4.777, 5.941], [5.883, 9.431, 12.353], [8.249, 10.131, 12.827], [8.604, 10.093, 9.446], [9.449, 0.382, 8.2], [4.343, 6.039, 6.266], [8.344, 2.953, 5.463], [6.882, 0.168, 12.018], [5.737, 3.035, 10.025], [5.486, 6.976, 12.681], [0.892, 5.282, 7.136], [4.426, 1.811, 6.224], [4.299, 2.592, 7.647], [5.72, 2.302, 5.376], [7.378, 1.813, 23.259], [0.212, 3.107, 19.486], [2.125, 0.669, 23.679], [0.367, 8.111, 19.591], [3.877, 1.82, 23.259], [5.526, 9.444, 20.021], [5.59, 0.285, 18.382], [2.122, 5.923, 23.687], [0.374, 3.073, 21.68], [9.125, 8.362, 23.628], [3.941, 6.532, 17.929], [9.061, 9.477, 20.04], [4.045, 2.861, 19.63], [5.63, 0.669, 23.682], [2.368, 0.63, 12.43], [9.757, 7.644, 15.786], [0.241, 9.428, 18.118], [7.456, 2.944, 19.613], [5.705, 1.713, 19.84], [0.372, 5.598, 21.872], [3.872, 7.073, 23.257], [3.893, 2.608, 15.89], [9.125, 9.73, 22.15], [5.674, 5.508, 18.266], [7.447, 8.123, 19.44], [5.685, 4.295, 20.03], [9.181, 0.326, 18.318], [0.299, 4.485, 17.964], [9.122, 5.921, 23.689], [0.374, 1.816, 23.26], [5.626, 9.734, 22.154], [4.226, 3.936, 17.94], [5.624, 5.925, 23.686], [0.581, 1.479, 18.218], [5.429, 6.152, 15.448], [2.172, 3.948, 19.818], [7.377, 0.348, 21.861], [5.624, 3.111, 23.634], [9.126, 3.108, 23.642], [2.124, 9.736, 22.15], [2.122, 8.364, 23.622], [0.374, 8.324, 21.67], [7.375, 7.07, 23.259], [0.374, 0.351, 21.864], [9.124, 4.48, 22.167], [7.384, 3.07, 21.681], [5.621, 8.365, 23.628], [2.154, 9.388, 19.947], [3.876, 8.325, 21.67], [2.643, 1.027, 15.952], [2.275, 5.219, 17.944], [1.92, 6.833, 19.37], [7.463, 1.541, 18.131], [2.048, 0.054, 17.696], [8.816, 0.551, 16.178], [7.38, 8.32, 21.672], [3.874, 5.597, 21.874], [5.751, 6.956, 19.654], [3.878, 0.351, 21.866], [5.625, 4.485, 22.164], [2.127, 3.11, 23.634], [7.047, 6.87, 17.324], [9.089, 4.243, 20.062], [3.784, 2.347, 13.797], [0.373, 7.072, 23.256], [9.175, 7.048, 19.029], [3.822, 8.097, 19.438], [9.124, 0.664, 23.68], [1.543, 6.621, 16.622], [7.377, 5.597, 21.873], [2.122, 4.483, 22.163], [3.877, 3.073, 21.677], [8.983, 5.609, 17.184], [7.304, 9.556, 18.071], [5.804, 3.142, 14.951], [3.936, 9.409, 17.908], [2.794, 4.365, 16.055], [6.738, 5.013, 14.127], [3.284, 6.263, 15.011], [8.075, 5.622, 12.657], [5.343, 1.45, 16.737], [6.778, 8.301, 14.745], [1.436, 9.295, 16.046], [9.179, 1.752, 19.81], [6.377, 7.248, 15.953], [2.321, 9.778, 14.132], [8.804, 9.387, 14.931], [3.364, 1.309, 18.682], [5.504, 2.559, 13.47], [7.398, 2.482, 16.228], [8.252, 4.406, 15.538]]}, "structure_after_r2SCAN": {"cell_angstrom": [10.5, 10.5, 29.0], "elements": "O O O O O Si Si O Si Si Si Si O O O O O O Si O O O Si O Si Si O Si Si O O O O O O Si O O O O Si O O O O Si Si Si O O O Si Si Si O O O O O O O Si O O O Si O O Si Si O O Hf Hf O Hf Hf O Hf O O O O O Hf O O O O Hf O O Hf Hf Hf Hf Hf O Hf O O Hf Hf O O O O O O O O Hf O O Hf O Hf O O O O O Hf O O Hf O O O O O Hf O O O O Hf O Hf O O O Hf O Yb O O O O Yb Yb O O O O O Be Yb Yb O Be Yb O", "tags": "1110001010101101001111000100110001011100111010110101001111011100011100002121211222111211111221211111222121112222222222212111111221222111211212221111111111111111111", "positions_angstrom": [[7.397, 0.245, 10.415], [1.328, 7.868, 9.942], [0.069, 9.492, 13.277], [3.056, 2.138, 5.433], [9.836, 2.84, 7.725], [6.588, 8.017, 8.682], [9.395, 5.258, 11.938], [6.633, 6.939, 7.478], [2.846, 8.214, 9.503], [5.746, 5.693, 6.99], [4.829, 3.786, 11.112], [9.728, 3.36, 6.171], [9.715, 9.691, 10.556], [7.248, 3.986, 17.526], [7.892, 8.933, 8.528], [1.347, 3.026, 12.196], [4.562, 0.267, 6.6], [6.863, 2.815, 7.666], [5.04, 6.854, 11.015], [1.713, 5.407, 10.942], [6.435, 1.367, 12.878], [6.321, 7.3, 10.106], [1.737, 2.535, 6.266], [1.404, 1.349, 7.342], [3.181, 6.99, 6.846], [0.716, 6.363, 10.079], [0.522, 5.616, 8.675], [4.098, 9.515, 7.467], [9.766, 10.209, 12.101], [4.104, 8.49, 14.178], [2.936, 9.624, 8.618], [5.341, 8.984, 8.356], [10.031, 4.957, 6.296], [9.867, 1.328, 12.117], [1.696, 6.51, 6.444], [0.006, 2.509, 11.252], [3.838, 7.952, 10.771], [1.693, 7.32, 13.958], [3.284, 7.019, 8.48], [5.412, 4.876, 8.351], [5.512, 8.324, 13.458], [0.492, 1.904, 9.836], [4.572, 5.338, 10.742], [1.871, 3.975, 7.035], [3.522, 2.816, 11.118], [6.883, 3.196, 6.071], [1.602, 4.783, 12.43], [2.786, 1.988, 12.299], [3.531, 8.483, 6.344], [2.942, 4.896, 13.223], [0.426, 2.668, 5.311], [0.784, 7.477, 15.293], [5.512, 3.273, 8.466], [0.095, 1.511, 8.298], [9.8, 6.41, 10.843], [5.603, 3.728, 12.488], [0.144, 5.161, 13.023], [9.547, 3.785, 11.163], [6.562, 4.777, 5.941], [5.825, 9.421, 12.294], [8.239, 9.968, 12.729], [8.598, 10.095, 9.417], [9.449, 0.382, 8.2], [4.343, 6.039, 6.266], [8.344, 2.953, 5.463], [6.888, 0.123, 12.009], [5.703, 2.975, 10.008], [5.461, 6.897, 12.606], [0.892, 5.282, 7.136], [4.426, 1.811, 6.224], [4.299, 2.592, 7.647], [5.72, 2.302, 5.376], [7.259, 1.54, 22.768], [0.082, 2.816, 19.067], [2.006, 0.397, 23.187], [0.237, 7.875, 19.135], [3.758, 1.547, 22.767], [5.456, 9.17, 19.53], [5.514, -0.001, 17.884], [2.003, 5.65, 23.195], [0.256, 2.8, 21.188], [9.006, 8.09, 23.136], [3.771, 6.203, 17.486], [8.925, 9.22, 19.578], [3.987, 2.615, 19.138], [5.511, 0.396, 23.19], [2.26, 0.509, 12.176], [9.665, 7.311, 15.366], [0.081, 9.2, 17.686], [7.32, 2.722, 19.138], [5.566, 1.429, 19.346], [0.254, 5.325, 21.38], [3.754, 6.8, 22.765], [3.805, 2.25, 15.761], [9.007, 9.458, 21.658], [5.593, 5.268, 17.735], [7.331, 7.856, 18.96], [5.549, 4.038, 19.568], [9.07, 0.096, 17.917], [0.145, 4.199, 17.57], [9.004, 5.648, 23.198], [0.255, 1.543, 22.768], [5.507, 9.461, 21.662], [4.393, 3.568, 17.436], [5.506, 5.652, 23.194], [0.516, 1.202, 17.873], [5.429, 5.969, 15.381], [2.083, 3.661, 19.329], [7.258, 0.075, 21.37], [5.505, 2.838, 23.142], [9.007, 2.835, 23.15], [2.005, 9.464, 21.658], [2.003, 8.091, 23.131], [0.255, 8.051, 21.178], [7.257, 6.797, 22.767], [0.255, 0.078, 21.372], [9.006, 4.207, 21.675], [7.265, 2.798, 21.189], [5.502, 8.093, 23.137], [2.045, 9.185, 19.464], [3.757, 8.052, 21.179], [2.486, 0.685, 15.507], [2.061, 4.952, 17.578], [1.812, 6.619, 18.97], [7.33, 1.321, 17.679], [1.926, -0.236, 17.269], [8.821, 0.382, 15.84], [7.261, 8.047, 21.18], [3.755, 5.324, 21.382], [5.606, 6.703, 19.152], [3.759, 0.078, 21.374], [5.506, 4.212, 21.672], [2.008, 2.838, 23.142], [7.08, 6.692, 17.045], [8.967, 3.973, 19.606], [3.742, 2.116, 13.604], [0.254, 6.799, 22.764], [9.111, 6.788, 18.64], [3.713, 7.808, 18.984], [9.005, 0.392, 23.188], [1.368, 6.334, 16.274], [7.258, 5.324, 21.381], [2.003, 4.211, 21.671], [3.758, 2.8, 21.185], [8.927, 5.334, 16.785], [7.234, 9.309, 17.584], [5.603, 3.091, 14.863], [3.814, 9.147, 17.494], [2.648, 4.055, 15.847], [6.647, 4.874, 13.931], [3.263, 6.057, 14.918], [7.998, 5.587, 12.538], [5.355, 0.936, 16.1], [6.725, 8.174, 14.598], [1.322, 8.974, 15.711], [9.031, 1.514, 19.369], [6.37, 7.135, 15.75], [2.279, 9.628, 13.888], [8.779, 9.155, 14.727], [3.341, 1.214, 17.891], [5.376, 2.443, 13.402], [7.342, 2.179, 15.745], [8.205, 4.126, 15.148]]}, "run_times": ["melt and quench of 2 cells with the learned potential PET-MAD, 64 runs (163 atoms): 3,358 to 9,322 s each on 4 vCPUs (AMD EPYC).", "r²SCAN relaxation in VASP, 128 runs (163 atoms): 1,114 to 22,033 s each on 16 vCPUs (AMD EPYC, Intel Xeon).", "HSE06 single point in VASP, 4 runs (163 atoms): 1,211 to 2,397 s each on 16 vCPUs (AMD EPYC, Intel Xeon)."]}